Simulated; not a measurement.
{"formula": "Cs2PdPt2S4", "space_group": "Fmmm", "property": "refractive index and optical absorption", "method": {"name": "r²SCAN+rVV10 by independent particles, moved to HSE06's gap, without excitons, local fields, phonons or spin–orbit coupling", "program": "dft", "known_error": "In our tests on 54 crystals with direct gaps over 1.2 eV, it missed the refractive index measured below the gap by 3% on average, while Abbe numbers were about a quarter too high, and absorption near the edge was often only half the measured."}, "notes": ["If p, d or f levels of Pt form a band edge, spin–orbit coupling mixes them, which can brighten a weak or forbidden transition, though not one that parity forbids, and can shrink the spread between polarisations.", "The onsets share the error of HSE06's gap. In our tests on nine compounds of Pd, Pt or Ir without moments, none an oxide, fluoride or chloride, HSE06 missed the measured gap by 0.3 eV on average, either way.", "Coordinates of k are in the reciprocal axes of the conventional cell.", "The remaining notes are on the crystal's structure and ground state.", "The gap in r²SCAN+rVV10 is typically 20 to 30% too narrow, by our tests."], "caution": "Some of these results are doubtful; see the notes after them.", "values": {"refractive_index_at_long_wavelengths": 2.5, "electronic_permittivity": 6.25, "refractive_index_at_589_nm": 2.8, "refractive_index_at_589_nm_by_polarisation": {"along a": 2.71, "along b": 2.84, "along c": 2.88}, "birefringence_at_long_wavelengths": 0.119, "birefringence_at_589_nm": 0.168, "abbe_number": null, "onset_of_direct_absorption_at_1_per_μm_eV": 2.01, "onset_above_band_gap_eV": 0.01, "onset_of_direct_absorption_at_10_per_μm_eV": 3.01, "direct_absorption_at_589_nm_per_μm": 2.7, "efficiency_of_an_ideal_solar_cell_0.5_μm_thick_by_direct_absorption_percent": 21.7}, "structure": {"cell": {"a": 6.45, "b": 10.682, "c": 13.657}, "sites": [["Cs", "8i", 0, 0, 0.3414], ["Pd", "4a", 0, 0, 0], ["Pt", "8e", 0.25, 0.25, 0], ["S", "16m", 0, 0.1716, 0.1095]], "relaxed_in": "r²SCAN+rVV10", "starting_structure": "a calculated one from the Open Quantum Materials Database"}, "ground_state": {"method": "r²SCAN+rVV10", "program": "dft", "energy_above_hull_meV_per_atom": 0, "magnetic_order": "none"}, "notes_on_the_results": {"notes": ["Every transition is moved up by 0.85 eV, which makes the least direct gap 2.00 eV, as in HSE06. That is also its band gap.", "The transition across r²SCAN+rVV10's least direct gap, at the zone-boundary point k = (0, 1, 1), is weak: its Kane energy 2|p|²/m is 0.40 eV, as a mean over polarisations (0.00 along a, 0.00 along b and 1.2 along c). The first transition at that point whose mean Kane energy is 1 eV or more lies 0.96 eV higher.", "Some polarisation reaches 1 per μm at 2.00 eV, and at 3.06 eV all of them do, a spread of 1.06 eV. By axis, it is first reached at 3.06 eV along a, 2.35 eV along b and 2.00 eV along c.", "Up to 9 eV, the mean ε₂, smoothed by 0.1 eV, has peaks of 6.6 at 3.6 eV, 8.1 at 4.0 eV, 5.6 at 6.2 eV and 4.8 at 8.2 eV.", "Light of 589 nm lies above the direct gap, so the index there is the real part of a complex one, which we haven't tested and which can change fast with the wavelength. The mean index rises by 0.1030 from 656 to 486 nm, for an Abbe number of 17.5, which doesn't count, since the crystal absorbs at or near those wavelengths.", "Sunlight (AM1.5G) offers 14.5 mA/cm² above the band gap of 2.00 eV, of which a film 500 nm thick on a mirror, with no reflection at its front, absorbs 13.8. With only the radiative loss of a perfect absorber with that gap, a film's efficiency would be 21.7%.", "Spin–orbit coupling, which is left out, narrows the least direct gap by 0.06 eV, and may move the onsets by as much."]}, "run_times": {"this_property": ["HSE06 single point with band energies (9 atoms, 63 k-points, bands at 4 k-points): 31 s on 16 vCPUs (Intel Xeon).", "r²SCAN+rVV10 single point with independent-particle optics (9 atoms, 84 k-points, 106 bands, k·p interpolation between the k-points): 41 s on 4 vCPUs (AMD EPYC).", "r²SCAN+rVV10 single point with independent-particle optics (9 atoms, 84 k-points, 1 k-point for the optics, 30 empty bands): 19 s on 4 vCPUs (AMD EPYC).", "Together these used 12 vCPU-minutes."]}}